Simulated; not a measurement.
{"formula": "MnFe3S4", "space_group": "P-43m", "property": "altermagnetism and spin splitting", "method": {"name": "r²SCAN", "program": "dft", "known_error": "Its classing of a given order agreed with a second analysis for all 137 antiferromagnets in our tests, so it is as sure as the calculated order and structure."}, "notes": ["These values belong to the calculated collinear order, which may well not be the real one, and another order would have others.", "The remaining notes are on the crystal's structure and ground state.", "r²SCAN's large moments can open a gap in a chalcogenide or pnictide of Fe, Co or Ni that is really a metal, as FeSe is, though a real gap may also be over twice as wide.", "r²SCAN can choose the wrong magnetic order, or give one to a crystal that really has none."], "caution": "The crystal's structure or ground state is in some doubt; see the notes after the results.", "structure": {"cell": {"a": 5.416}, "sites": [["Mn", "1a", 0, 0, 0], ["Fe", "3d", 0.5, 0, 0], ["S", "4e", 0.2438, 0.2438, 0.2438]], "relaxed_in": "r²SCAN", "starting_structure": "a calculated one from the Alexandria database"}, "values": {"is_altermagnet": false, "largest_spin_moment_within_a_sphere_μB": 3.16}, "ground_state": {"method": "r²SCAN", "program": "dft", "energy_above_hull_meV_per_atom": 98, "magnetic_order": "antiferromagnetic"}, "notes_on_the_results": {"notes": ["In the calculated order, spins are opposed in 5/6 of the Fe–Mn pairs at 2.71 Å and in 1/3 of the Fe–Fe pairs at 3.83 Å. The real crystal's pattern can be another.", "It isn't an altermagnet, since a translation takes one spin's atoms to the other's, which makes the two spins' bands the same at every k-point. None of the orders that were searched is one.", "The remaining notes are on the crystal's structure and ground state.", "In its magnetic order, a distortion strains the crystal by up to 2.0% and shifts atoms by up to 0.03 Å, which is averaged out in the structure that is given."]}}